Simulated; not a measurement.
{"formula": "Sr4(CN2)N2", "space_group": "Pnma", "property": "spin–orbit splittings at the band edges", "method": {"name": "r²SCAN with spin–orbit coupling", "program": "dft", "known_error": "In our tests on 11 semiconductors with no atom heavier than tellurium, r²SCAN's split-off energies were typically 5% under the measured ones (in Carrier and Wei, arXiv:cond-mat/0403409), while its gaps are usually too narrow, and its spin splittings have had only one test against measurement (Sakano et al., arXiv:1205.3005)."}, "notes": ["The bands, and so the gap, were made self-consistent with spin–orbit coupling, with no atom moved.", "The crystal has an inversion, which with time reversal keeps every level twofold, so no band's spins are split.", "Coordinates of k are in the reciprocal axes of the conventional cell.", "The remaining notes are on the crystal's structure and ground state.", "The gap in r²SCAN is typically 20 to 30% too narrow, by our tests."], "structure": {"cell": {"a": 12.27, "b": 3.815, "c": 14.417}, "sites": [["Sr", "4c", 0.0946, 0.25, 0.185], ["Sr", "4c", 0.1591, 0.25, 0.7607], ["Sr", "4c", 0.3752, 0.25, 0.4674], ["Sr", "4c", 0.3866, 0.25, 0.9028], ["C", "4c", 0.3515, 0.25, 0.097], ["N", "4c", 0.013, 0.25, 0.8795], ["N", "4c", 0.2204, 0.25, 0.3302], ["N", "4c", 0.2598, 0.25, 0.0622], ["N", "4c", 0.4448, 0.25, 0.1298]], "relaxed_in": "r²SCAN", "starting_structure": "a measured one from the Crystallography Open Database"}, "values": {"r²SCAN_gap_without_the_coupling_eV": 1.53, "r²SCAN_gap_with_the_coupling_eV": 1.53, "valence_top_at": "near k = (0, 0.49, 0.47)", "conduction_bottom_at": "Γ", "valence_spin_splitting_meV": 0, "valence_spin_splitting_coefficient_α_eV_Å": 0, "conduction_spin_splitting_meV": 0, "conduction_spin_splitting_coefficient_α_eV_Å": 0}, "ground_state": {"method": "r²SCAN", "program": "dft", "energy_above_hull_meV_per_atom": 0, "magnetic_order": "none"}, "notes_on_the_results": {"notes": ["Without the coupling, neither edge is a threefold level that lies clear of the other bands, so no split-off energy is given."]}, "run_times": {"this_property": ["r²SCAN+SOC single point with band energies (36 atoms, 12 k-points, with a search for the band edges over many further k-points): 46 s on 16 vCPUs (AMD EPYC)."]}}